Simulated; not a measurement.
{"defect": "interstitial O", "place": "6.5 Å into the Si from interface 1, the upper (001) face of Si under SiO₂", "stack": "ZrO₂/SiO₂ on Si(001)", "series": ["interstitial O beside site 52 in a stack of HfO₂/SiO₂ on Si(001), and in stacks of the same bonding, by the high-κ layer's share of Zr"], "model": "The clean cell has 289 atoms and is 10.9 × 10.9 Å in the plane. It repeats 16 Å of Si, 6 Å of amorphous SiO₂, 10 Å of amorphous ZrO₂ and 6 Å of amorphous SiO₂, with no vacuum. The cell is a periodic stack of 16 Å of Si(001), at its own r²SCAN lattice in the plane, and 10 Å of amorphous ZrO₂, of about 5.5 g/cm³, with 6 Å of amorphous SiO₂ between them on each side. The channel's two faces have 24 Si–O and 4 Si–H bonds, and 2 Si–Si between their own atoms. The film has just enough oxygen to close every shell. The learned potentials NEP89 and PET-MAD melted the film and cooled it over about 160 ps, with restraints that kept the faces' chosen bonds, the layers and a small dipole, and kept it from crystallising. It was chosen from several such quenches for a clean gap and a weak field in the channel, in r²SCAN, as HfO₂/SiO₂ on Si(001), whose elements were then changed. r²SCAN made and undid 12 defects in it, to let it settle, and relaxed its atoms and its period. A real interface has many local structures, and this is only one model.", "method": "Plane-wave PAW DFT in our DFT code, with waves that fade out about a cutoff of 510 eV and end at 561, the one k-point (¼, ¼, ¼) and 0.01 eV of Gaussian smearing. The meta-GGA r²SCAN and the screened hybrid HSE06 each relaxed all the atoms, at a fixed lattice. The learned potential PET-MAD, which knows no charge, relaxed 68 starts near this site and proposed 30 forms. Rough neutral single points, and then the relaxed states' orbitals, suggested which charges could be stable with the Fermi level between about -0.2 and 1.4 eV on HSE06's scale below. No charge past ±4 was tried, nor past ±2 in a cell that differs from the clean one only by an O atom or an added H. r²SCAN relaxed the likeliest forms, and some that were built by rule, with the charge +1, 0 or −2. In each charge that it held, it also relaxed any new form among the lowest two that another learned potential found from those forms and 32 or more distortions. That search had two rounds, whose starts and forms are counted together, repeats included. The second had more and other distortions, and handed up to twice as many forms to r²SCAN. HSE06 relaxed the lowest of them and further starts, with the charge +1 or 0. Each charge's lowest state was then solved again, in every functional, with a free spin and a search for lower electronic states. A charge counts only if it stays at the defect. Its periodic images are removed by this study's own solution of Komsa and Pasquarello's model, with a Gaussian charge and a fitted dipole between layers of calculated permittivity, lined up at the far atoms. As a check, HSE06 relaxed each state again in a cell of twice the area, without that search. A layer's band edges are calculated apart, in the same functional on a k-mesh, and lined up by the potential at its inner atoms. They are the bulk material's, and lack a thin layer's confinement, though a monolayer's are those of the lone sheet. A crystal's have r²SCAN's shift from spin–orbit coupling, which nothing else has, and a glass's lie in the tails of its bands. No energy has vibrations or temperature.", "known_errors": "Against 10 measured levels of dangling bonds at Si and SiC under SiO₂, HSE06 was 0.58 eV off on average (28% of the gap). That failed our check, as it did no better between like cases than predicting no change. On Si its +1/0 levels were on average 0.31 eV too low (28%), and its 0/−1 levels 0.13 eV too high (12%). On SiC those of a C adatom over a second-layer C, which may not be the measured centre, were 2.01 eV too high (62%). Against 46 measured levels of main-group defects in bulk crystals, placed in the middle of such stacks' channels, HSE06 gave a value for 43, and was 0.13 eV off on average (7% of the gap). That missed our marks, but beat predicting no change between like cases. Against 24 measured levels of transition metals placed likewise, HSE06 was 0.18 eV off on average (13% of the gap). That passed our check. Against 9 measured levels in insulators, which are less surely assigned, HSE06 gave a value for 7, and was 0.54 eV off on average (8% of the insulator's calculated gap), mostly too low. That missed our marks, but beat predicting no change between like cases. Against 36 measured valence offsets at insulators, HSE06 was 0.73 eV off on average (36% of their size), mostly too low. That missed our marks, but beat predicting no change between like cases. HSE06's isotropic hyperfine couplings were a median of 22% from 9 measured ones. That missed our marks, but beat predicting no change between like cases. This stack's HSE06 barrier for holes from Si into amorphous SiO₂, as a mean over its interfaces, is 0.61 eV (14%) under the median of 4 laboratories' measurements. This stack's HSE06 barrier for electrons from the valence edge of Si into amorphous SiO₂, as a mean over its interfaces, is 0.63 eV (15%) under the median of 2 laboratories' measurements. A 4×4 k-mesh moved r²SCAN's formation energies of seven defects by up to 0.03 eV (about 1%) in a stack on Si that is 12 Å wide, and a Si vacancy's by 0.18 eV (about 5%) in one of 11 Å. The search for forms had one round unless the method says two, and it can miss a lower one, above all in a glass. After one round, a harder search put some charge over 0.1 eV lower in r²SCAN in 18 of 70 random defects, by 0.55 eV on average (19% of those formation energies) and up to 1.3. After two, a third round did so in 8 of 50 others, by 0.47 eV on average (23% of those formation energies) and up to 1.0. A state with fewer than two unpaired electrons had our DFT code's light search for lower electronic states, and its standard one lowered none of 180 such states. In 139 defects, VASP's r²SCAN levels on the same structures differed by 0.02 eV on average (0.8% of the first layer's HSE06 gap).", "notes": ["A cell of twice the area moves HSE06's energy of charge 0 by +0.16 eV, so the values aren't converged to better than that.", "None of the other charges that were tried gave HSE06 a deep level in that range. This cell can't show a shallow level."], "conventions": "Edges, levels and orbitals count from each functional's own valence edge of Si, where that layer comes nearest to the defect. A formation energy has the Fermi level there, and exchanges atoms with O₂ molecules. Atoms keep their numbers in the clean stack. The near atoms' places count from the defect's centre, with z across the layers. Each is at its periodic image nearest that, so a bond may cross the cell's edge. An IAO charge is an atom's charge in our DFT code's intrinsic atomic orbitals.", "band_edges_eV": {"HSE06": {"Si": {"valence": 0.0, "conduction": 1.13}, "amorphous SiO₂": {"valence": -3.98, "conduction": 3.49}, "amorphous ZrO₂": {"valence": -3.11, "conduction": 1.96}}, "HISS": {"Si": {"valence": 0.0, "conduction": 1.41}, "amorphous SiO₂": {"valence": -4.47, "conduction": 4.07}, "amorphous ZrO₂": {"valence": -3.53, "conduction": 2.32}}, "TASK": {"Si": {"valence": 0.0, "conduction": 1.0}, "amorphous SiO₂": {"valence": -3.76, "conduction": 4.74}, "amorphous ZrO₂": {"valence": -2.85, "conduction": 1.82}}, "r²SCAN": {"Si": {"valence": 0.0, "conduction": 0.76}, "amorphous SiO₂": {"valence": -3.38, "conduction": 2.98}, "amorphous ZrO₂": {"valence": -2.64, "conduction": 1.35}}, "G₀W₀ from HSE06, in the bulk crystal, on HSE06's scale, with no like correction to the defect's levels": {"known_error": "G₀W₀'s edges aren't shown to be better than the hybrids'. It has no vertex terms or vibrations, its gap of Si is 1.41 eV, or 26% over the 1.12 measured at room temperature, and a start from r²SCAN made seven crystals' gaps 6 to 15% narrower.", "Si": {"valence": -0.55, "conduction": 0.86}}}, "lowest held charges as the Fermi level rises through the gap of Si": {"HSE06": ["0"], "HISS": ["0"], "TASK": ["0"], "r²SCAN": ["0"]}, "charge_states": [{"charge": "0", "formation_energy_eV": {"HSE06": -2.77, "HISS": -3.02, "r²SCAN": -2.94}, "in_HSE06": {"net_spin_moment_mu_B": 0, "atoms": [{"atom": "O290", "bonds_angstrom": {"Si52": 1.611, "Si63": 1.611}, "bond_angles_degrees": [166.3], "iao_charge": -0.92}, {"atom": "Si52", "bonds_angstrom": {"O290": 1.611, "Si60": 2.327, "Si44": 2.33, "Si47": 2.346}, "bond_angles_degrees": [98.6, 101.3, 108.7, 113.8, 115.5, 116.1], "iao_charge": 0.57, "iao_charge_in_the_clean_stack": 0.0}, {"atom": "Si63", "bonds_angstrom": {"O290": 1.611, "Si53": 2.324, "Si71": 2.33, "Si66": 2.331}, "bond_angles_degrees": [98.5, 102.0, 107.3, 113.9, 115.7, 116.4], "iao_charge": 0.57, "iao_charge_in_the_clean_stack": 0.0}], "new_bonds_angstrom": {"Si52–O290": 1.61, "Si63–O290": 1.61}, "broken_bonds_angstrom": {"Si52–Si63": 3.2}, "largest_move_of_a_host_atom_angstrom": {"within 5 Å": 0.44, "beyond": 0.14}, "included_correction_for_periodic_images_eV": 0.0, "near_atoms_angstrom": {"O290": [0.0, 0.0, 0.0], "Si52": [-0.78, 1.05, -0.94], "Si63": [1.06, -0.79, 0.92], "Si66": [-0.44, -2.02, 2.21], "Si44": [-2.04, -0.46, -2.18], "Si60": [-1.96, 2.29, 0.63], "Si53": [2.27, -1.99, -0.67], "Si71": [2.27, 0.8, 2.12], "Si47": [0.81, 2.3, -2.14], "Si58": [-1.84, -3.19, 0.66], "Si49": [-3.25, -1.85, -0.71], "Si67": [-3.2, 0.82, 2.01], "Si76": [-1.81, -0.5, 3.4], "Si45": [0.8, -3.22, -2.04], "Si34": [-0.6, -1.86, -3.39], "Si68": [-0.45, 3.53, 2.0], "Si48": [3.55, -0.52, -2.02]}}, "change of HSE06's formation energy in a cell of twice the area, eV": 0.16, "higher_forms_without_the_electronic_search": {"r²SCAN": [{"eV_higher": 0.1, "net_spin_moment_mu_B": 0, "new_bonds_angstrom": {"Si34–O290": 1.62, "Si44–O290": 1.62}, "broken_bonds_angstrom": {"Si34–Si44": 3.16}}, {"net_spin_moment_mu_B": 0, "new_bonds_angstrom": {"Si47–O290": 1.62, "Si52–O290": 1.62}, "broken_bonds_angstrom": {"Si47–Si52": 3.18}}]}}], "to_add_to_HSE06's_formation_energies_eV": {"with O from amorphous SiO₂ that is in equilibrium with the element Si": 4.29, "with O from amorphous ZrO₂ that is in equilibrium with the element Zr": 5.16}, "charges_tried_and_not_held": {"HSE06": {"+1": "a hole lay in the stack's own filled states, wholly or in part"}, "r²SCAN": {"+1": "a hole lay in the stack's own filled states, wholly or in part", "−2": "an electron lay in the stack's own empty states, wholly or in part"}}, "agreement_of_the_functionals": {"formation_energies_of_one_sign": "1 of 1"}, "run_times": ["r²SCAN relaxation in our DFT code, 8 runs (289 to 290 atoms): 106 to 978 s each on 16 vCPUs (AMD EPYC, Intel Xeon, Intel Xeon Platinum 8259CL).", "search of the defect's forms with the learned potential PET-MAD, 2 runs (290 atoms): 454 to 638 s each on 16 vCPUs (Intel Xeon).", "r²SCAN single point with a search for lower states in our DFT code, 2 runs (289 to 290 atoms): 267 to 525 s each on 16 vCPUs (AMD EPYC).", "r²SCAN rough single points on the proposed forms in our DFT code, 4 runs (290 atoms): 106 to 437 s each on 16 vCPUs (AMD EPYC, Intel Xeon).", "relaxations with a learned potential, and not DFT, 2 runs (290 atoms): 7 s each on one shared H100.", "HSE06 relaxation in our DFT code, 3 runs (289 to 290 atoms): 326 to 759 s each on 32 vCPUs (AMD EPYC).", "HSE06 single point with a search for lower states in our DFT code, 2 runs (289 to 290 atoms): 1,065 to 1,101 s each on 32 vCPUs (AMD EPYC).", "HISS single point with a search for lower states in our DFT code, 2 runs (289 to 290 atoms): 1,199 to 1,400 s each on 32 vCPUs (AMD EPYC).", "TASK single point with a search for lower states in our DFT code, 2 runs (289 to 290 atoms): 371 to 590 s each on 16 vCPUs (AMD EPYC, Intel Xeon).", "HSE06 relaxation in our DFT code, 2 runs (578 to 579 atoms): 58 to 61 s each on one H100."]}